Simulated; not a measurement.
{"formula": "CdSe2", "space_group": "Pa-3", "property": "relaxed structure and formation energy", "method": {"name": "r²SCAN+rVV10", "program": "dft", "known_error": "On compounds with a large volume per atom in our tests, it missed measured formation enthalpies by 0.06 eV per atom and volumes by 1.7% on average. Its competing phases and elements may have used any of our builds. Put on one zero, their energies agreed within 0.13 meV per atom in nine of ten, but about one magnetic run in fifty ended in another state."}, "notes": ["A learned potential took the relaxation's first steps, and DFT finished it. No distortion of lower symmetry was looked for, except any that an order of spins or orbitals brings, so the crystal may be unstable against one.", "The hull is built from a list of measured and predicted phases of these elements, in the same method. Most of those were relaxed by a learned potential and then loosely by DFT, which in a few left the potential's cell as it was.", "The formation energy is relative to hcp Cd and trigonal Se.", "Our list of phases has no other structure of this formula, so none was compared."], "caution": "Some of these results are doubtful; see the notes after them.", "structure": {"cell": {"a": 6.639}, "sites": [["Cd", "4a", 0, 0, 0], ["Se", "8c", 0.397, 0.397, 0.397]], "relaxed_in": "r²SCAN+rVV10", "before_relaxation": {"source": "a calculated one from the Materials Project", "space_group": "Pa-3", "cell": {"a": 6.747}, "sites": [["Cd", "4a", 0, 0, 0], ["Se", "8c", 0.3975, 0.3975, 0.3975]]}}, "values": {"formation_energy_eV_per_atom": -0.466, "energy_above_hull_meV_per_atom": 18, "cohesive_energy_eV_per_atom": 2.71, "band_gap_eV": 1.01, "gap_is_direct": false, "least_direct_gap_eV": 1.22, "density_g_per_cm3": 6.14, "volume_Å3_per_atom": 24.39, "magnetic_order": "none", "dimensions_of_bonding": 3, "is_polar": false, "nearest_neighbours_Å": {"Se–Se": 2.37, "Cd–Se": 2.81}, "neighbours": {"Cd": "6 Se at 2.81 Å [CdSe₆ octahedron, angles 87 to 93°]", "Se": "1 Se at 2.37 Å and 3 Cd at 2.81 Å"}, "lowest_mixture_of_other_formulas": [{"formula": "CdSe", "space_group": "P6_3mc", "share_of_atoms": 0.667, "formation_energy_eV_per_atom": -0.726, "structure_is_from": "the Materials Project"}, {"formula": "Se", "share_of_atoms": 0.333}], "energy_above_that_mixture_meV_per_atom": 18}, "notes_on_the_results": {"notes": ["Through its 6 Se, Cd shares corners with 12 Cd (Cd–Se–Cd 113°).", "The relaxed crystal is itself among the listed phases, one from the Materials Project, and the Materials Project or the COD lists a sample in its space group.", "No moments survive from a start with parallel spins.", "The band gap is indirect, from Γ to a point near k = (0.18, 0.18, 0.18). At their nearest, the two edges' k-points lie 0.30 Å⁻¹ apart. The least direct gap lies at a point near k = (0.27, 0, 0). Here k is in the reciprocal axes of the conventional cell.", "At its size, the gap in r²SCAN+rVV10 is typically 20 to 40% too narrow, by our tests, and can be under half the real one."]}, "run_times": {"relaxation_and_ground_state": ["r²SCAN+rVV10 single point, 2 runs (12 atoms): 8 s (32 k-points, spin-polarised) and 11 s (128 k-points) on 4 vCPUs (Intel Xeon 6975P-C).", "r²SCAN+rVV10 relaxation (12 atoms, 32 k-points, 5 steps): 18 s on 4 vCPUs (AMD EPYC 7R13).", "r²SCAN+rVV10 single point with band energies, 2 runs (12 atoms, 32 k-points): 9 s (bands at 22 k-points) and 10 s (bands at 33 k-points) on 4 vCPUs.", "Together these used 3.7 vCPU-minutes."]}}